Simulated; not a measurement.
{"material": "amorphous Al₂Si₂O₇ on Si", "family": "amorphous insulators on silicon, germanium and other cubic channels", "design": {"channel": "Si", "host": "Si", "guest": "Al", "share": 0.5, "nitrogen": 0}, "what": "one periodic stack of amorphous Al₂Si₂O₇ and Si(001), with two interfaces", "formula": "Al24O100Si112", "method": "A stack is periodic, with two abrupt interfaces on Si(001), and has no native oxide, interlayer, hydrogen or fixed charge. The insulator has just enough extra anions to take the electrons of the faces' cut bonds. The insulator was melted and quenched between the faces by the learned potential PET-MAD, with every mass set to 25 u, under restraints that keep the channel whole, its back bonds free of anions, the anions apart and the film unpolarised. Then r²SCAN relaxed it for up to about eight steps at one k-point, with the channel's inner planes held, and lined up the two sides by the potentials at their atoms. The insulator's edges are medians over 6 cells of the glass alone, which PET-MAD quenched and r²SCAN relaxed. They are from PBE0 with 1/ε∞ of exact exchange, in one snapshot of PET-MAD's zero-point and 300 K vibrations. The channel's edges are HSE06's at r²SCAN's lattice, with the valence edge raised as spin–orbit coupling raises r²SCAN's. The code is our DFT code, but for the channel's lattice and spin–orbit shift and the glass's ε∞, which are VASP's.", "check_against_measurements": {"summary": "This method failed its check, against internal photoemission from one group on 12 channels and photoemission from seven groups on silicon. Between channels, a change in the insulator's conduction edge over the channel's valence edge was 0.68 eV off (root mean square), where 0.5 was allowed and predicting no change gives 0.70. A change of insulator was 0.69 eV off for electrons, against 0.64, and 0.87 for holes, against 0.92. Without silica, both were about twice as far off as predicting no change. Against internal photoemission, the conduction edges of insulators other than silica lay 0.5 eV too low on silicon, on average, and 0.5 eV too high on germanium. Barriers for holes were 0.7 eV too high on average, and Al₂O₃'s and HfO₂'s on silicon 0.9 to 2.3 eV too high. Nine of the alloy channels weren't compared, SiGe among them. The channel's gap, which the barrier for electrons subtracts, is unchecked, as are the density, the permittivity and the bonds.", "properties": {}}, "caveats": ["The potential feels no long-range field, and it sets where the ions near the interface end up, and so the interface's dipole. Melting eight pairs again in r²SCAN moved their mean barriers by up to 0.7 eV, and the standard errors leave that out.", "A stack has a gap if r²SCAN gives it over 0.3 eV at its one k-point. The others are averaged in, and the mean is unsound if they are the majority.", "By our own rule, a cell is partly crystallised if its cations' strongest Bragg peak is over half a perfect crystal's. Glassy ones have 0.15 to 0.4 of it, and some lie between.", "The hybrid's gaps of these glasses can miss those of real films by about 2 eV either way. Silica's is 9.9 eV against a measured 8.9 (Afanas'ev and Stesmans, 2000)."], "against_photoemission": "This very pair wasn't compared. In the check's Al₂O₃ on Si, the insulator's conduction edge over the channel's valence edge is 1.37 eV below the median of 4 series of measurements (whose values span 0.6 eV), and the barrier for holes is 1.87 eV above the median of 6 series of measurements (whose values span 1.0 eV). In the check's Al₂Hf₂O₇ on Si, the insulator's conduction edge over the channel's valence edge is 0.76 eV below one group's measured value, and the barrier for holes is 1.77 eV above one group's measured value. In the check's AlLaO₃ on Si, the insulator's conduction edge over the channel's valence edge is within 0.1 eV of one group's measured value, and the barrier for holes is 0.36 eV above what follows from that group's gap of the insulator. In the check's Si₀.₆Hf₀.₄O₂ on Si, the insulator's conduction edge over the channel's valence edge is 0.28 eV above one group's measured value, and the barrier for holes is 1.22 eV above one group's measured value. In the check's SiO₂ on Si, the insulator's conduction edge over the channel's valence edge is 0.11 eV below the median of 3 series of measurements (whose values span 0.2 eV), and the barrier for holes is 1.13 eV above the median of 5 series of measurements (whose values span 0.5 eV). This design may miss by another amount.", "this_stack": {"electron_barrier_ev": 3.157, "hole_barrier_ev": 4.281, "r2scan_gap_at_one_k_point_ev": 0.781}, "mean_of_all_stacks": {"electron_barrier_ev": 2.239, "hole_barrier_ev": 5.199, "percent_with_a_gap": 80.0}, "partly_crystallised": false, "strongest_bragg_peak_of_the_cations": 0.239, "mean_atom_of_the_channel_faces": {"bonds_to_insulator_anions": 1.875, "bonds_to_insulator_cations": 0.062, "bonds_along_the_face": 0.125, "share_with_under_four_bonds": 0.062}, "largest_force_left_ev_angstrom": 0.233, "quench_ps": 13.8, "structure_from_learned_potential": {"lattice_angstrom": [[10.88, 0.0, 0.0], [0.0, 10.88, 0.0], [0.0, 0.0, 33.372]], "sites_fractional": [["Si", 0.0275, 0.0246, 0.3946], ["Si", 0.22, 0.2298, 0.4069], ["Si", 0.9655, 0.5074, 0.4122], ["Si", 0.2898, 0.7621, 0.4139], ["Si", 0.4857, 0.9809, 0.4147], ["Si", 0.769, 0.2904, 0.4131], ["Si", 0.5419, 0.523, 0.4107], ["Si", 0.7429, 0.7333, 0.4021], ["Si", 0.1197, 0.3894, 0.3722], ["Si", 0.3776, 0.1245, 0.3713], ["Si", 0.1374, 0.8608, 0.3696], ["Si", 0.389, 0.6258, 0.3698], ["Si", 0.6319, 0.38, 0.3659], ["Si", 0.8635, 0.1344, 0.3699], ["Si", 0.6211, 0.8784, 0.369], ["Si", 0.8741, 0.624, 0.3613], ["Si", 0.0008, 0.2568, 0.3284], ["Si", 0.2533, 0.0007, 0.3278], ["Si", 0.0045, 0.7522, 0.3259], ["Si", 0.2531, 0.5026, 0.3291], ["Si", 0.5001, 0.25, 0.3282], ["Si", 0.7481, 0.0014, 0.3278], ["Si", 0.5027, 0.752, 0.3263], ["Si", 0.7503, 0.4984, 0.3231], ["Si", 0.125, 0.125, 0.2853], ["Si", 0.375, 0.375, 0.2853], ["Si", 0.125, 0.625, 0.2853], ["Si", 0.375, 0.875, 0.2853], ["Si", 0.625, 0.125, 0.2853], ["Si", 0.875, 0.375, 0.2853], ["Si", 0.625, 0.625, 0.2853], ["Si", 0.875, 0.875, 0.2853], ["Si", 0.0, 0.0, 0.2445], ["Si", 0.25, 0.25, 0.2445], ["Si", 0.0, 0.5, 0.2445], ["Si", 0.25, 0.75, 0.2445], ["Si", 0.5, 0.0, 0.2445], ["Si", 0.75, 0.25, 0.2445], ["Si", 0.5, 0.5, 0.2445], ["Si", 0.75, 0.75, 0.2445], ["Si", 0.125, 0.375, 0.2038], ["Si", 0.375, 0.125, 0.2038], ["Si", 0.125, 0.875, 0.2038], ["Si", 0.375, 0.625, 0.2038], ["Si", 0.625, 0.375, 0.2038], ["Si", 0.875, 0.125, 0.2038], ["Si", 0.625, 0.875, 0.2038], ["Si", 0.875, 0.625, 0.2038], ["Si", 0.0, 0.25, 0.163], ["Si", 0.25, 0.0, 0.163], ["Si", 0.0, 0.75, 0.163], ["Si", 0.25, 0.5, 0.163], ["Si", 0.5, 0.25, 0.163], ["Si", 0.75, 0.0, 0.163], ["Si", 0.5, 0.75, 0.163], ["Si", 0.75, 0.5, 0.163], ["Si", 0.125, 0.125, 0.1223], ["Si", 0.375, 0.375, 0.1223], ["Si", 0.125, 0.625, 0.1223], ["Si", 0.375, 0.875, 0.1223], ["Si", 0.625, 0.125, 0.1223], ["Si", 0.875, 0.375, 0.1223], ["Si", 0.625, 0.625, 0.1223], ["Si", 0.875, 0.875, 0.1223], ["Si", 0.9952, 0.0066, 0.0835], ["Si", 0.2459, 0.2537, 0.0826], ["Si", 0.9982, 0.5012, 0.0805], ["Si", 0.2539, 0.749, 0.0801], ["Si", 0.5013, 0.9959, 0.0794], ["Si", 0.751, 0.2502, 0.0802], ["Si", 0.5015, 0.5001, 0.0829], ["Si", 0.7418, 0.7555, 0.0833], ["Si", 0.1294, 0.3805, 0.0397], ["Si", 0.3687, 0.1256, 0.0433], ["Si", 0.1215, 0.8835, 0.0453], ["Si", 0.3861, 0.6218, 0.0396], ["Si", 0.6282, 0.3826, 0.0415], ["Si", 0.8788, 0.1278, 0.0391], ["Si", 0.629, 0.8706, 0.0364], ["Si", 0.8578, 0.6247, 0.0445], ["Si", 0.0202, 0.2413, 0.9982], ["Si", 0.2193, 0.0268, 0.0033], ["Si", 0.976, 0.7676, 0.0112], ["Si", 0.2833, 0.4766, 0.9983], ["Si", 0.4825, 0.2678, 0.0067], ["Si", 0.7832, 0.9771, 0.9976], ["Si", 0.5525, 0.6955, 0.9989], ["Si", 0.7219, 0.5303, 0.9969], ["O", 0.7201, 0.4329, 0.8158], ["O", 0.6642, 0.4807, 0.5143], ["Al", 0.7589, 0.4806, 0.5585], ["Si", 0.2973, 0.9588, 0.6215], ["Al", 0.2709, 0.4902, 0.5574], ["O", 0.5424, 0.2482, 0.5155], ["O", 0.7691, 0.614, 0.5963], ["Al", 0.0551, 0.8285, 0.6579], ["O", 0.9151, 0.3707, 0.7205], ["Al", 0.6032, 0.3624, 0.483], ["O", 0.5692, 0.6403, 0.7168], ["O", 0.0644, 0.6981, 0.781], ["O", 0.0116, 0.7997, 0.4917], ["Si", 0.129, 0.7977, 0.7502], ["O", 0.6737, 0.8716, 0.8107], ["O", 0.0033, 0.5502, 0.9192], ["O", 0.127, 0.9518, 0.7641], ["O", 0.5999, 0.8302, 0.8873], ["Al", 0.8847, 0.6508, 0.6363], ["O", 0.4115, 0.4424, 0.5754], ["Al", 0.7576, 0.943, 0.7717], ["O", 0.2738, 0.9522, 0.9657], ["Al", 0.612, 0.534, 0.6738], ["O", 0.1923, 0.9693, 0.5154], ["Al", 0.2209, 0.0647, 0.8543], ["O", 0.6911, 0.6556, 0.8426], ["O", 0.2928, 0.9403, 0.8264], ["O", 0.7773, 0.4785, 0.9559], ["O", 0.1445, 0.7742, 0.9318], ["O", 0.7647, 0.8466, 0.7304], ["Si", 0.0644, 0.8923, 0.5275], ["Si", 0.4835, 0.2884, 0.7201], ["O", 0.9618, 0.3466, 0.7981], ["O", 0.5126, 0.9661, 0.9461], ["O", 0.2771, 0.7929, 0.7558], ["O", 0.9546, 0.9859, 0.5355], ["O", 0.5824, 0.6893, 0.5528], ["O", 0.7034, 0.1026, 0.5393], ["Al", 0.3212, 0.7933, 0.8465], ["O", 0.6539, 0.6236, 0.4217], ["Al", 0.3364, 0.6122, 0.4889], ["O", 0.5421, 0.1978, 0.6863], ["O", 0.104, 0.8098, 0.5657], ["O", 0.4355, 0.0265, 0.5279], ["Si", 0.6068, 0.7796, 0.8401], ["O", 0.7339, 0.0411, 0.9563], ["O", 0.2887, 0.446, 0.5043], ["Al", 0.2409, 0.7373, 0.5783], ["O", 0.1419, 0.3978, 0.7461], ["O", 0.1179, 0.1193, 0.4176], ["Si", 0.4782, 0.544, 0.7418], ["O", 0.8327, 0.0409, 0.6084], ["O", 0.3781, 0.8795, 0.4259], ["O", 0.4121, 0.0165, 0.6492], ["Si", 0.9778, 0.4235, 0.8387], ["Al", 0.4195, 0.536, 0.6164], ["O", 0.464, 0.7477, 0.831], ["O", 0.064, 0.7867, 0.7081], ["O", 0.3417, 0.1546, 0.8724], ["O", 0.6812, 0.8381, 0.6072], ["O", 0.2471, 0.6802, 0.4511], ["Si", 0.5327, 0.0993, 0.7781], ["O", 0.3377, 0.5402, 0.7257], ["O", 0.4863, 0.6501, 0.4799], ["O", 0.0806, 0.3341, 0.5065], ["O", 0.1873, 0.4507, 0.6698], ["O", 0.1734, 0.931, 0.6471], ["Al", 0.8572, 0.4422, 0.68], ["O", 0.7123, 0.3975, 0.6632], ["O", 0.0325, 0.1749, 0.7499], ["Al", 0.8672, 0.0921, 0.5601], ["O", 0.4107, 0.0416, 0.7578], ["O", 0.5561, 0.1898, 0.9737], ["Si", 0.0312, 0.0634, 0.783], ["Si", 0.011, 0.3578, 0.5498], ["O", 0.0485, 0.6819, 0.6337], ["Al", 0.1122, 0.5228, 0.6296], ["Al", 0.6038, 0.3317, 0.6315], ["Si", 0.0128, 0.3224, 0.7529], ["O", 0.6625, 0.0003, 0.6602], ["O", 0.9015, 0.9993, 0.7879], ["O", 0.124, 0.4296, 0.5783], ["Al", 0.7324, 0.6974, 0.7269], ["O", 0.5195, 0.2544, 0.7674], ["O", 0.384, 0.3672, 0.9889], ["Si", 0.4826, 0.1829, 0.8622], ["O", 0.8373, 0.7953, 0.4348], ["Al", 0.912, 0.426, 0.9273], ["Si", 0.6414, 0.7027, 0.5952], ["Si", 0.901, 0.7185, 0.4727], ["Si", 0.5975, 0.0877, 0.9412], ["O", 0.6598, 0.0645, 0.7591], ["Al", 0.5627, 0.0848, 0.5027], ["O", 0.5557, 0.0341, 0.4534], ["O", 0.1828, 0.711, 0.8478], ["O", 0.5275, 0.0933, 0.826], ["O", 0.2788, 0.6453, 0.537], ["O", 0.7051, 0.2668, 0.4556], ["Si", 0.7706, 0.5714, 0.8125], ["O", 0.9088, 0.4623, 0.5462], ["O", 0.9205, 0.5726, 0.8305], ["O", 0.4927, 0.5186, 0.7881], ["O", 0.8806, 0.8332, 0.6474], ["O", 0.2628, 0.596, 0.6102], ["O", 0.7836, 0.6887, 0.5004], ["Si", 0.2934, 0.0595, 0.5375], ["O", 0.9469, 0.233, 0.5646], ["O", 0.2602, 0.279, 0.4504], ["Al", 0.1124, 0.625, 0.9448], ["O", 0.5807, 0.1478, 0.8984], ["O", 0.2715, 0.0583, 0.586], ["Si", 0.7694, 0.9317, 0.632], ["O", 0.7805, 0.6086, 0.6816], ["O", 0.3454, 0.8327, 0.6016], ["O", 0.3386, 0.3044, 0.7138], ["O", 0.5032, 0.7305, 0.9539], ["O", 0.9674, 0.5951, 0.452], ["O", 0.7785, 0.6129, 0.7672], ["O", 0.1216, 0.132, 0.9887], ["O", 0.161, 0.9904, 0.896], ["O", 0.1063, 0.1106, 0.8216], ["Si", 0.2459, 0.4248, 0.7125], ["O", 0.963, 0.3081, 0.9607], ["Si", 0.5424, 0.0841, 0.6526], ["Al", 0.6257, 0.642, 0.5044], ["O", 0.9203, 0.3645, 0.8777], ["O", 0.5047, 0.323, 0.8498], ["Si", 0.2244, 0.3119, 0.4958], ["O", 0.0518, 0.6567, 0.9927], ["O", 0.1164, 0.4871, 0.8349], ["O", 0.8853, 0.8689, 0.9878], ["O", 0.2714, 0.2033, 0.5245], ["O", 0.8809, 0.387, 0.4219], ["Al", 0.5679, 0.3913, 0.809], ["Al", 0.2982, 0.9433, 0.7737], ["O", 0.4911, 0.4341, 0.65], ["O", 0.5647, 0.1803, 0.6129], ["O", 0.5093, 0.431, 0.447], ["O", 0.9475, 0.4897, 0.6403], ["Al", 0.6174, 0.2219, 0.5621], ["O", 0.3557, 0.8388, 0.9009], ["O", 0.2417, 0.5362, 0.9575], ["Si", 0.0856, 0.6293, 0.8236], ["Si", 0.4976, 0.84, 0.9211], ["Si", 0.2221, 0.8922, 0.924], ["O", 0.6789, 0.3573, 0.5838], ["O", 0.5518, 0.4237, 0.7203], ["O", 0.5535, 0.6362, 0.6299]]}, "structure_after_r2scan": {"lattice_angstrom": [[10.88, 0.0, 0.0], [0.0, 10.88, 0.0], [0.0, 0.0, 33.372]], "sites_fractional": [["Si", 0.0242, 0.0226, 0.392], ["Si", 0.2154, 0.2285, 0.4055], ["Si", 0.9575, 0.5022, 0.4106], ["Si", 0.2816, 0.7577, 0.412], ["Si", 0.4767, 0.976, 0.4125], ["Si", 0.7631, 0.2847, 0.4104], ["Si", 0.5337, 0.5167, 0.4075], ["Si", 0.7329, 0.7283, 0.4004], ["Si", 0.1158, 0.3892, 0.3717], ["Si", 0.3738, 0.1242, 0.3707], ["Si", 0.1321, 0.8572, 0.3686], ["Si", 0.3828, 0.623, 0.3689], ["Si", 0.6282, 0.3769, 0.3644], ["Si", 0.859, 0.1309, 0.3685], ["Si", 0.6155, 0.8767, 0.3682], ["Si", 0.8685, 0.6221, 0.3606], ["Si", 0.999, 0.2552, 0.328], ["Si", 0.251, 0.9991, 0.3274], ["Si", 0.0007, 0.749, 0.3252], ["Si", 0.2501, 0.5007, 0.3283], ["Si", 0.4979, 0.2474, 0.3272], ["Si", 0.7448, 0.9981, 0.327], ["Si", 0.4993, 0.7488, 0.3258], ["Si", 0.7475, 0.4956, 0.3223], ["Si", 0.125, 0.125, 0.2853], ["Si", 0.375, 0.375, 0.2853], ["Si", 0.125, 0.625, 0.2853], ["Si", 0.375, 0.875, 0.2853], ["Si", 0.625, 0.125, 0.2853], ["Si", 0.875, 0.375, 0.2853], ["Si", 0.625, 0.625, 0.2853], ["Si", 0.875, 0.875, 0.2853], ["Si", 0.0, 0.0, 0.2445], ["Si", 0.25, 0.25, 0.2445], ["Si", 0.0, 0.5, 0.2445], ["Si", 0.25, 0.75, 0.2445], ["Si", 0.5, 0.0, 0.2445], ["Si", 0.75, 0.25, 0.2445], ["Si", 0.5, 0.5, 0.2445], ["Si", 0.75, 0.75, 0.2445], ["Si", 0.125, 0.375, 0.2038], ["Si", 0.375, 0.125, 0.2038], ["Si", 0.125, 0.875, 0.2038], ["Si", 0.375, 0.625, 0.2038], ["Si", 0.625, 0.375, 0.2038], ["Si", 0.875, 0.125, 0.2038], ["Si", 0.625, 0.875, 0.2038], ["Si", 0.875, 0.625, 0.2038], ["Si", 0.0, 0.25, 0.163], ["Si", 0.25, 0.0, 0.163], ["Si", 0.0, 0.75, 0.163], ["Si", 0.25, 0.5, 0.163], ["Si", 0.5, 0.25, 0.163], ["Si", 0.75, 0.0, 0.163], ["Si", 0.5, 0.75, 0.163], ["Si", 0.75, 0.5, 0.163], ["Si", 0.125, 0.125, 0.1223], ["Si", 0.375, 0.375, 0.1223], ["Si", 0.125, 0.625, 0.1223], ["Si", 0.375, 0.875, 0.1223], ["Si", 0.625, 0.125, 0.1223], ["Si", 0.875, 0.375, 0.1223], ["Si", 0.625, 0.625, 0.1223], ["Si", 0.875, 0.875, 0.1223], ["Si", 0.9902, 0.0093, 0.0829], ["Si", 0.2482, 0.2505, 0.0836], ["Si", 0.9999, 0.4988, 0.0805], ["Si", 0.2529, 0.7492, 0.0803], ["Si", 0.5038, 0.9936, 0.079], ["Si", 0.7475, 0.2522, 0.0801], ["Si", 0.5009, 0.4995, 0.0831], ["Si", 0.7571, 0.7491, 0.0788], ["Si", 0.1281, 0.3739, 0.0418], ["Si", 0.3717, 0.1273, 0.0432], ["Si", 0.1244, 0.8907, 0.0458], ["Si", 0.3851, 0.6229, 0.0405], ["Si", 0.6213, 0.3793, 0.0403], ["Si", 0.8715, 0.1311, 0.038], ["Si", 0.6304, 0.8655, 0.0351], ["Si", 0.8696, 0.6079, 0.0362], ["Si", 0.0161, 0.2431, 0.999], ["Si", 0.2179, 0.0378, 0.0049], ["Si", 0.0062, 0.8177, 0.9945], ["Si", 0.2746, 0.4788, 0.0029], ["Si", 0.4706, 0.2725, 0.0043], ["Si", 0.771, 0.9859, 0.9963], ["Si", 0.5496, 0.6906, 0.9994], ["Si", 0.7102, 0.5224, 0.9957], ["O", 0.6883, 0.4144, 0.8167], ["O", 0.6496, 0.4682, 0.5111], ["Al", 0.7378, 0.4707, 0.5567], ["Si", 0.2741, 0.9457, 0.6203], ["Al", 0.2481, 0.4824, 0.5562], ["O", 0.5271, 0.2379, 0.5123], ["O", 0.7499, 0.6006, 0.596], ["Al", 0.0314, 0.8147, 0.6567], ["O", 0.8872, 0.3513, 0.7197], ["Al", 0.5896, 0.3508, 0.4795], ["O", 0.5408, 0.6211, 0.7158], ["O", 0.0343, 0.6846, 0.7816], ["O", 0.9952, 0.7894, 0.4911], ["Si", 0.098, 0.7815, 0.7496], ["O", 0.63, 0.8462, 0.8072], ["O", 0.9757, 0.5515, 0.9208], ["O", 0.0958, 0.9335, 0.7645], ["O", 0.5611, 0.821, 0.8849], ["Al", 0.8631, 0.6362, 0.6362], ["O", 0.3905, 0.4349, 0.5731], ["Al", 0.7227, 0.9218, 0.7709], ["O", 0.2604, 0.9586, 0.9654], ["Al", 0.5879, 0.5188, 0.6727], ["O", 0.174, 0.9602, 0.5137], ["Al", 0.1869, 0.0401, 0.8551], ["O", 0.6572, 0.6388, 0.8433], ["O", 0.2603, 0.917, 0.8273], ["O", 0.7565, 0.4666, 0.9536], ["O", 0.0982, 0.7858, 0.9525], ["O", 0.7342, 0.8285, 0.7291], ["Si", 0.0453, 0.8849, 0.5262], ["Si", 0.4573, 0.2689, 0.7188], ["O", 0.933, 0.3316, 0.7974], ["O", 0.4905, 0.9558, 0.9457], ["O", 0.246, 0.7748, 0.7545], ["O", 0.9356, 0.9805, 0.5317], ["O", 0.5656, 0.6657, 0.5518], ["O", 0.6829, 0.091, 0.538], ["Al", 0.2843, 0.7728, 0.8497], ["O", 0.6425, 0.6196, 0.4198], ["Al", 0.3165, 0.606, 0.4879], ["O", 0.5183, 0.1798, 0.6854], ["O", 0.0815, 0.8045, 0.5651], ["O", 0.4162, 0.0175, 0.5266], ["Si", 0.5677, 0.7593, 0.8394], ["O", 0.7104, 0.0435, 0.9553], ["O", 0.2663, 0.4392, 0.5032], ["Al", 0.2152, 0.7263, 0.5776], ["O", 0.1148, 0.3722, 0.7445], ["O", 0.1143, 0.1165, 0.4146], ["Si", 0.4506, 0.5232, 0.7407], ["O", 0.8152, 0.0237, 0.6058], ["O", 0.3693, 0.875, 0.424], ["O", 0.3902, 0.0038, 0.647], ["Si", 0.9511, 0.4093, 0.8376], ["Al", 0.398, 0.5255, 0.6147], ["O", 0.424, 0.7223, 0.8329], ["O", 0.0351, 0.7714, 0.7071], ["O", 0.3093, 0.1271, 0.8732], ["O", 0.6602, 0.8257, 0.6038], ["O", 0.2336, 0.6768, 0.449], ["Si", 0.4998, 0.0803, 0.777], ["O", 0.3098, 0.5183, 0.7251], ["O", 0.4677, 0.6414, 0.4791], ["O", 0.0611, 0.3223, 0.5053], ["O", 0.1623, 0.4329, 0.6684], ["O", 0.1504, 0.917, 0.646], ["Al", 0.832, 0.4272, 0.6795], ["O", 0.688, 0.3835, 0.6617], ["O", 0.9987, 0.1538, 0.751], ["Al", 0.8464, 0.0808, 0.5581], ["O", 0.3778, 0.0211, 0.7571], ["O", 0.528, 0.1918, 0.9683], ["Si", 0.9969, 0.0414, 0.7837], ["Si", 0.9896, 0.3471, 0.5483], ["O", 0.0268, 0.668, 0.6323], ["Al", 0.089, 0.5082, 0.6287], ["Al", 0.5808, 0.3211, 0.6292], ["Si", 0.9837, 0.3022, 0.7523], ["O", 0.6408, 0.9871, 0.657], ["O", 0.8675, 0.9755, 0.7878], ["O", 0.1011, 0.4186, 0.577], ["Al", 0.7027, 0.6791, 0.7269], ["O", 0.4891, 0.2349, 0.7664], ["O", 0.3724, 0.374, 0.9865], ["Si", 0.449, 0.1609, 0.8614], ["O", 0.8252, 0.7889, 0.4339], ["Al", 0.8922, 0.4176, 0.9274], ["Si", 0.6219, 0.6878, 0.5942], ["Si", 0.8846, 0.7097, 0.4718], ["Si", 0.572, 0.0805, 0.94], ["O", 0.6277, 0.0455, 0.7584], ["Al", 0.5451, 0.0736, 0.5015], ["O", 0.5446, 0.0257, 0.4523], ["O", 0.1409, 0.6987, 0.8519], ["O", 0.4908, 0.0723, 0.8247], ["O", 0.2544, 0.6379, 0.5357], ["O", 0.6956, 0.26, 0.4524], ["Si", 0.7365, 0.5539, 0.8133], ["O", 0.8878, 0.452, 0.5444], ["O", 0.8892, 0.5578, 0.8305], ["O", 0.4656, 0.4992, 0.787], ["O", 0.857, 0.8178, 0.6458], ["O", 0.2398, 0.5829, 0.6088], ["O", 0.7644, 0.68, 0.4985], ["Si", 0.274, 0.05, 0.5365], ["O", 0.9237, 0.2229, 0.5631], ["O", 0.2484, 0.2722, 0.4502], ["Al", 0.0716, 0.6145, 0.9529], ["O", 0.5534, 0.1276, 0.8953], ["O", 0.249, 0.0456, 0.5847], ["Si", 0.7483, 0.9174, 0.6296], ["O", 0.7559, 0.5924, 0.6818], ["O", 0.3224, 0.8199, 0.6002], ["O", 0.3128, 0.2839, 0.7111], ["O", 0.492, 0.7179, 0.9543], ["O", 0.9522, 0.5869, 0.4512], ["O", 0.7455, 0.5953, 0.7679], ["O", 0.1177, 0.1356, 0.987], ["O", 0.1271, 0.9577, 0.8962], ["O", 0.0706, 0.0864, 0.8231], ["Si", 0.2191, 0.4031, 0.7112], ["O", 0.9607, 0.3128, 0.9612], ["Si", 0.5204, 0.0712, 0.6505], ["Al", 0.6082, 0.6285, 0.5024], ["O", 0.9008, 0.3555, 0.8783], ["O", 0.4656, 0.301, 0.848], ["Si", 0.2061, 0.303, 0.4952], ["O", 0.9739, 0.6673, 0.999], ["O", 0.0877, 0.4749, 0.8329], ["O", 0.8855, 0.8928, 0.9817], ["O", 0.2527, 0.1943, 0.524], ["O", 0.8761, 0.3794, 0.4195], ["Al", 0.5361, 0.3712, 0.8088], ["Al", 0.2681, 0.9219, 0.7743], ["O", 0.4674, 0.4217, 0.6481], ["O", 0.5438, 0.1691, 0.6112], ["O", 0.4987, 0.4239, 0.4436], ["O", 0.9245, 0.476, 0.6405], ["Al", 0.5967, 0.2122, 0.5599], ["O", 0.319, 0.8135, 0.9066], ["O", 0.2071, 0.5501, 0.9667], ["Si", 0.0503, 0.6172, 0.8244], ["Si", 0.4724, 0.8272, 0.9226], ["Si", 0.1982, 0.8859, 0.9293], ["O", 0.6556, 0.3481, 0.5817], ["O", 0.5245, 0.4041, 0.719], ["O", 0.533, 0.6243, 0.6291]]}, "definitions": "The barrier for holes is the channel's valence edge less the insulator's, and that for electrons is the insulator's conduction edge less the channel's. By our own rule, the glass's valence edge passes over one filled level for every 20 anions, which in oxides usually puts it 0.2 to 0.7 eV under the highest, and with nitrogen can put it further. Its conduction edge passes over up to as many empty levels that are spread over fewer than ten atoms.", "run_times": ["r²SCAN and HSE06 on the channel's crystal in our DFT code (8 atoms): 26 s on 16 vCPUs (Intel Xeon).", "melt, quench and vibrations of the glass with PET-MAD, 6 runs (121 atoms): 1,973 to 2,787 s each on 4 vCPUs (AMD EPYC).", "r²SCAN relaxation of the glass in our DFT code, 6 runs (121 atoms): 88 to 274 s each on 16 vCPUs (AMD EPYC).", "levels of the glass in our DFT code, once with HSE06 and twice with dielectric-dependent PBE0, 6 runs (121 atoms): 221 to 248 s each on 16 vCPUs (AMD EPYC).", "melt and quench of the insulator on the channel with PET-MAD, 10 runs (236 atoms): 491 to 3,204 s each on 16 vCPUs (AMD EPYC, Intel Xeon).", "r²SCAN relaxation of the stack in our DFT code, 10 runs (236 atoms): 77 to 493 s each on 16 vCPUs (AMD EPYC, Intel Xeon)."]}